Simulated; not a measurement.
{"formula": "CuMnP2O7", "space_group": "C2", "property": "band gap and magnetic moments under pressure", "method": {"name": "r²SCAN+U (U = 1.7 eV on Mn), from cells of slightly less and more volume with the shape and atoms relaxed, at 0 K", "program": "dft", "known_error": "In our tests of r²SCAN on nine mostly stiff crystals without moments, the gap's dE/d ln V was on average 1.0 eV from the measured one and its dE/dP 7 meV per GPa, though a soft crystal's error per GPa can be many times that, and those tests say nothing of a magnet's slopes."}, "notes": ["The remaining notes are on the crystal's structure and ground state.", "r²SCAN binds monovalent Cu in oxides too weakly against divalent Cu and the metal, by about 0.1 eV for each Cu atom in our test against measurement. So it makes Cu₂O unstable against CuO and Cu, though the real one is stable.", "r²SCAN+U can choose the wrong magnetic order, or give one to a crystal that really has none."], "caution": "Some of these results are doubtful; see the notes after them.", "values": {"gap_slope_with_pressure_meV_per_GPa": -8.4, "gap_slope_with_log_volume_eV": 0.92, "least_direct_gap_slope_with_log_volume_eV": 0.82, "log_moment_slope_with_log_volume": 0.12, "hydrostatic_bulk_modulus_GPa": 110}, "structure": {"cell": {"a": 6.745, "b": 8.393, "c": 4.53, "beta": 106.49}, "sites": [["Cu", "2a", 0, 0, 0], ["Mn", "2a", 0, 0.3825, 0], ["P", "4c", 0.209, 0.6932, 0.4079], ["O", "2b", 0, 0.6932, 0.5], ["O", "4c", 0.1217, 0.1874, 0.2835], ["O", "4c", 0.2147, 0.8474, 0.2308], ["O", "4c", 0.2144, 0.5466, 0.2183]], "relaxed_in": "r²SCAN+U (U = 1.7 eV on Mn)", "starting_structure": "a calculated one from the Open Quantum Materials Database"}, "ground_state": {"method": "r²SCAN+U", "program": "dft", "energy_above_hull_meV_per_atom": 30, "band_gap_eV": 0.5, "magnetic_order": "antiferromagnetic"}, "notes_on_the_results": {"notes": ["With 2% less and more volume (steps of 0.02 in ln V), and the shape and atoms relaxed, in the same magnetic order, the pressure changes by +2.37 and −2.02 GPa, which is a bulk modulus of 110 GPa. Each 1% of volume changes a by 0.47%, b by 0.24% and c by 0.42%, and the angles too.", "The r²SCAN+U gap changes by −21 meV when squeezed and by +16 meV when stretched, so dE/d ln V is 0.92 eV and dE/dP is −8.4 meV per GPa.", "The least direct gap changes by −19 meV when squeezed and by +14 meV when stretched, so its dE/d ln V is 0.82 eV and its dE/dP is −7.5 meV per GPa.", "The integral of the spin density's size, which is 0.52 μB per atom, changes by −0.26% when squeezed and by +0.21% when stretched, so d ln m/d ln V is 0.12.", "In this method a strain lowers the structure's energy, so it is mechanically unstable, and these results are for it with its symmetry kept.", "A slope of under 1 eV in the volume is within the method's error, so even its sign is unsure.", "The remaining notes are on the crystal's structure and ground state.", "The crystal lies 30 meV per atom above another structure of this formula, one built by analogy with a form of ZnMnP₂O₇, in space group P2_1/c.", "The crystal has moments on Cu, which has no U, and in our tests on such compounds the gap in r²SCAN+U was typically a third of HSE06's."]}, "run_times": {"this_property": ["r²SCAN+U relaxation in a fixed cell, 7 runs (22 atoms, 144 k-points, spin-polarised): from 41 s (5 steps) to 77 s (7 steps) on 16 vCPUs (AMD EPYC), summing to 6.3 min.", "r²SCAN+U single point with band energies, 3 runs (22 atoms, 144 k-points, bands at 55 k-points, spin-polarised): 33 to 40 s each on 16 vCPUs (AMD EPYC), summing to 1.8 min.", "Together these used 2.2 vCPU-hours."]}}